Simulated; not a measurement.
{"formula": "RbCu2VS4", "space_group": "Ama2", "property": "point defect", "of": {"defect": "Mg on Cu's site", "site": ["Cu", "4a", 0, 0, 0.2629]}, "method": {"name": "HSE06 supercell at one k-point, with the atoms held where r²SCAN left them after a search in PBEsol, and corrected for its size", "program": "VASP 6.6.1, with our DFT code for the band gap and the permittivities, and pydefect 0.10.1 for the correction"}, "notes": ["Charges from +1 to −1 were calculated, in a supercell of 64 atoms whose images lie 12.1 Å apart. There, at one mean-value k-point, away from Γ, VASP relaxed eleven defect structures with PBEsol, and then, with r²SCAN, the best at each charge that the defect held. A relaxation stops, often at its first step in the second functional, once it is predicted to gain under 4 meV more in the first or 8 meV in the second, and that gain is counted. One that runs out of steps may have up to 50 meV left. The size correction (after Kumagai and Oba) uses a static permittivity of 7.5 to 8.7 by axis. Of two sites it is on the one that is lowest at a charge of +1, by 0.05 eV in PBEsol. Its other charges were started only there, and on another site its levels may differ.", "The remaining notes are on the crystal's structure and ground state.", "r²SCAN puts Cu's and Ag's filled d levels too high, so such a compound's gap is typically 0.6 to 1.1 eV too narrow, and can close."], "caution": "Some of these results are doubtful; see the notes after them.", "structure": {"cell": {"a": 7.404, "b": 18.397, "c": 5.391}, "sites": [["Rb", "4b", 0.25, 0.1826, 0], ["Cu", "4a", 0, 0, 0.2629], ["Cu", "4b", 0.25, 0.396, 0.2464], ["V", "4b", 0.25, 0.3934, 0.7468], ["S", "4b", 0.25, 0.2991, 0.5096], ["S", "4b", 0.25, 0.4927, 0.5137], ["S", "8c", 0.0095, 0.3942, 0.9814]], "relaxed_in": "r²SCAN", "starting_structure": "a measured one from the Crystallography Open Database"}, "values": {"stable_charges": null, "transition_levels": null}, "ground_state": {"method": "r²SCAN", "program": "our DFT code", "energy_above_hull_meV_per_atom": 0, "magnetic_order": "none"}, "notes_on_the_results": {"notes": ["VASP then ran HSE06 on three of the defect's structures and on the perfect cell, with the atoms held. Those are the states that were stable in r²SCAN or might become so, and the hybrid hasn't tested any other charge. The valence-band top is the perfect cell's highest level, moved by r²SCAN's step from its k-point to the true top, and the gap of 2.1 eV is HSE06's by our DFT code.", "Its levels in HSE06 aren't settled, since not every run finished soundly.", "Counting from the valence-band top, the study from r²SCAN's energies, in the same gap, has (+1/0) at 1.03 eV.", "These further numbers aren't settled. By HSE06's own states, at +1 and 0, (+1/0) lies 0.84 eV above the valence-band top."], "on_the_method": {"known_error": "Twenty donors' levels were 0.13 eV from measured ones on average, but the eight deeper than 0.1 eV were 0.3 off and the worst 1.2."}}, "run_times": {"this_property": ["Our DFT code, r²SCAN single point (16 atoms, 36 k-points): 36 s on 4 vCPUs (Intel Xeon Platinum 8259CL).", "Our DFT code, HSE06 single point with band energies (16 atoms, 48 k-points, bands at 1 k-point): 4.1 min on 16 vCPUs (AMD EPYC).", "Our DFT code, r²SCAN single point with band energies (16 atoms, 48 k-points, bands at 4 k-points): 18 s on 4 vCPUs (AMD EPYC).", "Our DFT code, r²SCAN DFPT Γ-point phonons, permittivity and Born charges with their ground state (16 atoms, 72 k-points, further k-points of its own for the field's response): 4.0 min on 4 vCPUs (AMD EPYC 9R45).", "pydefect, finite-size charge corrections, 12 runs: 2 to 3 s each on 4 vCPUs (AMD EPYC), summing to 26 s.", "Its runs, timed or not, include those on the perfect crystal, and the semilocal search for the defect's structures."]}}